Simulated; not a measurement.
{"formula": "EuGa2Se2S2", "space_group": "Cccm", "property": "altermagnetism and spin splitting", "method": {"name": "r²SCAN+rVV10", "program": "dft", "known_error": "Its classing of a given order agreed with a second analysis for all 137 antiferromagnets in our tests, so it is as sure as the calculated order and structure."}, "notes": ["These values belong to the calculated collinear order, which may well not be the real one, and another order would have others.", "The remaining notes are on the crystal's structure and ground state.", "r²SCAN can make the volume of a compound of divalent Eu 5% too small.", "r²SCAN puts europium's filled 4f states too high, so the real gap may be much wider than r²SCAN's.", "r²SCAN+rVV10 can choose the wrong magnetic order, or give one to a crystal that really has none."], "caution": "The crystal's structure or ground state is in some doubt; see the notes after the results.", "structure": {"cell": {"a": 6.154, "b": 10.471, "c": 10.572}, "sites": [["Eu", "4a", 0, 0, 0.25], ["Ga", "8l", 0.0061, 0.2648, 0], ["Se", "8k", 0.25, 0.25, 0.3274], ["S", "8l", 0.2276, 0.0846, 0]], "relaxed_in": "r²SCAN+rVV10", "starting_structure": "a calculated one, made by putting other elements into a structure from the Materials Project or the Crystallography Open Database and relaxing it with the learned potential PET-OMat"}, "values": {"is_altermagnet": false, "largest_spin_moment_within_a_sphere_μB": 6.89}, "ground_state": {"method": "r²SCAN+rVV10", "program": "dft", "energy_above_hull_meV_per_atom": 17, "magnetic_order": "antiferromagnetic", "kind_of_order_is_decided_in_this_method": false}, "notes_on_the_results": {"notes": ["In the calculated order, spins are opposed in all of the Eu–Eu pairs at 5.29 Å and in all at 6.07 Å. The real crystal's pattern can be another.", "It isn't an altermagnet, since a translation takes one spin's atoms to the other's, which makes the two spins' bands the same at every k-point. None of the orders that were searched is one.", "The remaining notes are on the crystal's structure and ground state.", "The magnetic order is undecided, since the lowest states are too close to rank with confidence.", "The gap depends on the order: in r²SCAN+rVV10 and on the same k-points, another state, with a net moment of 7.0 μB per formula unit, has a gap that is 0.07 eV narrower."]}}